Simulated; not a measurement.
{"formula": "CaNi2Ga2", "space_group": "I4/mmm", "property": "orbital make-up of the electronic states", "method": {"name": "r²SCAN, with Löwdin's projections of the states", "program": "our DFT code", "known_error": "In our tests on 61 crystals, our DFT code and VASP agreed within 0.05 eV on a centre and 1 point on a share nine times in ten, but another choice of orbitals often changes a share by 10 to 60% of itself, and typically moves a centre by 0.1 eV, or by 0.3 for an early metal's d and 0.7 for a metal's p."}, "notes": ["Our DFT code projects the states on free atoms' orbitals, made orthogonal by Löwdin's method, and our own script averages over energy, so counts and shares are approximate.", "A shell's centre is the mean energy of the middle 80% of its filled states, over all its element's atoms, and its marks are the means around their 10% and 90% points. Its count includes its share of the bonds, so a formally empty shell has one too.", "Energies are from the Fermi level, and states are counted down to −12 eV, or −17 for Ga 4s and Ga 4p. A shell may have gaps between its marks, so its centre is a mean and needn't be a level. Weight in a distant band can pull a mark far out, and the centre too.", "Densities of states are of both spins, and are converged to about 5%, except beside narrow peaks and in dips. Those at the Fermi level are averaged over about 0.1 eV, so beside a steep edge they take in its tail.", "The rest of the states lies in shells that aren't named, such as most elements' outer s, or in no orbital, as between the atoms. Most metals' empty p shells aren't projected on, so their neighbours' counts and shares take in part of that weight.", "The empty d shell of Ca is projected on for the shares, and not for the counts.", "The d shell of Ca is wide enough to take in part of the neighbours' states, so its weight at the Fermi level can be too high."], "caution": "The crystal's structure or ground state is in some doubt; see the notes after the results.", "values": {"filled_shells": {"Ni 3d": {"electrons_per_atom": 8.9, "centre_eV": -1.97, "lower_mark_eV": -3.1, "upper_mark_eV": -1.1}, "Ga 4s": {"electrons_per_atom": 1.4, "centre_eV": -6.69, "lower_mark_eV": -8.6, "upper_mark_eV": -2.3}, "Ga 4p": {"electrons_per_atom": 2.6, "centre_eV": -2.7, "lower_mark_eV": -5.8, "upper_mark_eV": -0.5}}, "states_at_the_fermi_level_per_eV_per_atom": 0.48, "mean_states_per_eV_per_atom_in_ranges_from_the_fermi_level": {"−1.5 to 0 eV": 0.82, "−0.3 to 0 eV": 0.5, "0 to 0.3 eV": 0.55, "0 to 1.5 eV": 0.5}, "shares_at_the_fermi_level_percent": {"Ni 3d": 39, "Ga 4p": 36, "Ca 3d": 14, "Ga 4s": 4, "the rest": 7}, "states_at_the_fermi_level_per_eV_per_atom_of_its_element": {"Ca 3d": 0.33, "Ni 3d": 0.46, "Ga 4s": 0.047, "Ga 4p": 0.43}}, "structure": {"cell": {"a": 3.997, "c": 10.356}, "sites": [["Ca", "2a", 0, 0, 0], ["Ni", "4d", 0, 0.5, 0.25], ["Ga", "4e", 0, 0, 0.3709]], "relaxed_in": "r²SCAN", "starting_structure": "a calculated one from the Alexandria database"}, "ground_state": {"method": "r²SCAN", "program": "our DFT code", "energy_above_hull_meV_per_atom": 52, "magnetic_order": "antiferromagnetic", "kind_of_order_is_decided_in_this_method": false}, "notes_on_the_results": {"notes": ["Within 1.5 eV of the Fermi level the density of states, per eV and atom and averaged over about 0.1 eV, is highest (2.78) at the lower end of that range. Within 1.5 eV of the Fermi level it is lowest (0.31) at −0.95 eV.", "The remaining notes are on the crystal's structure and ground state.", "The magnetic order is undecided, since the lowest states are too close to rank with confidence. DFT often gives a metal weak moments that the real one lacks, so this one's may not be real."]}, "run_times": {"this_property": ["Our DFT code, r²SCAN single point with density of states, 2 runs (10 atoms, 324 k-points, 2,023-point k-mesh for the density of states, spin-polarised): 12 to 23 s each on 16 vCPUs.", "Of these, the runs added for the analysis of the shells (methods run: r²SCAN) used 6.1 vCPU-minutes.", "Of these, the runs added for the analysis of the Fermi level (methods run: r²SCAN) used 3.2 vCPU-minutes.", "A calculation may also rest on runs that weren't added for it."]}}